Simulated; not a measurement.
{"fragment": "SiH2I", "formula": "SiH2I", "covered_by": "CO*, 10 in the cell, or 8.6 a nm²", "face": "NiSi(111)", "about": "Part of a network of reactions for the thermal atomic layer deposition of NiSi on itself. The slab was cut from the crystal at rev-vdW-DF2's lattice (a = 5.156, b = 3.364, c = 5.600 Å), and is 8.2 Å thick, with its lowest 57% of atoms held and Ni and Si outermost. In rev-vdW-DF2 it had the lowest surface energy, by only 1 to 3%, of 39 endings of 9 low-index faces that aren't polar, each in its smallest cell, at chemical potentials midway between those of the film's equilibria with its two neighbouring solids. In rev-vdW-DF2's tests of this slab with Cl, CO and an adatom, a finer k-mesh than the energies' moved an energy of adsorption by up to 0.01 eV (0.8%), a wider cell (where the site was the same) by 0.009 eV (0.7%), and more held layers by 0.03 eV (2.3%), where the percentages are of those energies' mean size.", "method": "Plane-wave PAW DFT in our DFT code. rev-vdW-DF2 made the structures and vibrations, from starts that learned potentials proposed, and r²SCAN+rVV10, optB88-vdW and RPBE are single points on those structures. optB88-vdW is close kin to rev-vdW-DF2, so their agreement shows little. RPBE has no dispersion, so it binds large fragments too weakly, to the slab and to each other. A star marks what is adsorbed. Energies are electronic, with no zero-point energy unless they say so. PET-MAD ran with D3 dispersion. The slab is Ni42Si48, with its lowest 51 atoms held, in a cell of 1.16 nm² by 25 Å, with a dipole correction. Its k-mesh is 2×2 shifted for structures and 3×3 shifted for energies, which are extrapolated from a Gaussian smearing of 0.2 eV. Each energy had a search for lower electronic states. rev-vdW-DF2's also tested for a magnet, and the other methods have spin only where it found one. In a bond or a structure the slab's atoms are marked (s) and the layer's (l), and z is from the slab's highest atom under the layer alone. Atoms count as bonded within 1.22 times the sum of their covalent radii plus 0.1 Å, and hollows of different stacking aren't told apart. Wavenumbers are with the slab held still, so by the reduced mass the stretch of a bond to one of its atoms is too low, by up to about half where that atom is much the lighter. The layer is held still too, so the stretch of a heavy atom's bond to one of its light atoms can be several times too low. The layer's copies are spectators, and whatever the equation names is added to them. Every structure has that same count, which stay whole on the slab but are arranged anew, and its energy is taken against the layer alone, as its own search arranged it, which needn't be the lowest way. What is added can squeeze the spectators into the rest of a small cell, which can cost more than on a wide face at this coverage. Only a metal atom that is added, bare or in a complex, may bond to spectators, and not if one of its ligands is their like. Any other bond to one counts as another species, and so as another step. Whether such a layer would form, or last at a process's temperature, isn't tested here.", "the_layer_alone_in_rev-vdW-DF2": {"copies_by_their_bonds": {"C to 1 Ni": 6, "C to 2 Si": 2, "C to 1 Ni and 3 Si; O to 1 Si": 2}, "it_rebuilds_the_face": "It moves atoms of the slab by up to about 0.8 Å."}, "known_errors": ["Against 9 binding energies of H, O and small molecules on Ru, Rh and Ir, derived from measurements, the mean absolute error was 0.33 eV (29% of the mean size) in rev-vdW-DF2, 0.49 (43%) in r²SCAN+rVV10, 0.33 (29%) in optB88-vdW and 0.29 (25%) in RPBE. In rev-vdW-DF2, all of them were too strong. RPBE's error is mostly that of NH₃ and two alkanes, which it binds too weakly or not at all. In rev-vdW-DF2, 7 differences between them of over 0.2 eV (0.61 on average) were 25% off, and 100% had the right sign. So rev-vdW-DF2 missed our pass mark (0.2 eV and 25%, with differences under 50% off and 85% right in sign). Trends between faces are barely tested. No measured case had a halogen, a precursor or a large ligand, or was on Mo or a compound.", "That check is of clean faces. Among spectators only two values were checked, water's binding among O on Ru and CO's barrier to burning among O on Rh (with 0.44 of a layer, against the measured 0.5), and the mean absolute error was 0.18 eV (20% of the mean size) in rev-vdW-DF2, 0.33 (37%) in r²SCAN+rVV10, 0.18 (21%) in optB88-vdW and 0.27 (30%) in RPBE. These are too few for a pass.", "A lower arrangement may exist. A fragment that is no step's reactant has seldom had such a start.", "Of 161 random states and tops on covered faces, a search twice as long from another seed found one lower by over 0.1 eV for 29 (18%), by 1.12 eV at most, and only a higher one for 25. It found one for 1 of the 2 that had none.", "In 14 random cases with no spin in the narrower cells, VASP's r²SCAN+rVV10 gave the saddles' heights over their two ends within 0.008 eV of this program's on average (1.0% of their mean size), and 0.04 eV at worst."], "search": "The learned potential PET-MAD relaxed 118 starts, and then 64 changes to the lowest. Some were set aside, as it bonded to a spectator (23 starts); two spectators came within bonding distance (10 starts); a spectator rose out of contact with the slab (3 starts); it broke up (2 starts); one of the slab's atoms left its site (1 start). Another learned potential relaxed the lowest again. DFT relaxed 3 of the proposed structures.", "reaction": "SiH4(g) + HI(g) → SiH2I* + 1.5 H2(g)", "its_energy_eV": {"covered": {"rev-vdW-DF2": -1.03, "r²SCAN+rVV10": -1.01, "optB88-vdW": -1.11, "RPBE": -0.11, "range": "1.00 eV, 123% of their mean size (0.10 eV without RPBE)", "signs": "agree"}, "clean": {"rev-vdW-DF2": -1.83, "r²SCAN+rVV10": -1.95, "optB88-vdW": -1.88, "RPBE": -1.16}}, "rise_from_the_clean_face_eV": {"rev-vdW-DF2": 0.8, "r²SCAN+rVV10": 0.94, "optB88-vdW": 0.78, "RPBE": 1.05, "range": "0.27 eV, 30% of their mean size (0.16 eV without RPBE)", "signs": "agree"}, "in_rev-vdW-DF2": {"bonded": "Si to 1 Si", "bonded_on_the_clean_face": "Si to 1 Si", "bonds_to_the_slab_Å": {"Si1–Si(s)": [2.4]}, "own_bonds_Å": {"Si1–H2": 1.49, "Si1–H3": 1.49, "Si1–I4": 2.44}, "bader_charge_e": 0.11, "bader_charges_e": {"Si1": 1.81, "H2": -0.63, "H3": -0.61, "I4": -0.45}, "work_function_eV": {"the_layer_alone": 5.61, "with_it": 5.58}, "wavenumbers_cm-1": "26 38 69 162 247 383 473 643 731 889 2135 2170", "to_the_nearest_spectators_Å": ["H2–C(l) 2.58", "H3–C(l) 3.20", "H2–C(l) 3.20"], "structure_Å": "Si1 0.00 0.00 2.10; H2 -1.30 0.68 1.81; H3 1.01 1.07 2.35; I4 -0.24 -1.22 4.21; Si(s) 0.67 -0.99 0.02; C(l) -3.77 -0.02 1.61; C(l) 3.15 3.34 1.64; C(l) -2.91 3.43 1.54"}, "notes_on_the_results": {"doubts": ["SiH2I*, with the layer, moves an atom of the slab by about 0.78 Å, so it doesn't simply lie on the face as that was cut."]}, "run_times": ["a search for a fragment's layers with the learned potential PET-MAD (132 atoms): 4,384 s on 16 vCPUs (AMD EPYC).", "anneals by molecular dynamics, and relaxations with a learned potential, and not DFT (110 atoms): 133 s on one shared H100.", "relaxations with a learned potential, and not DFT, 2 runs (110 to 114 atoms): 2 to 4 s each on one shared H100.", "rev-vdW-DF2 relaxation of a slab in our DFT code, 8 runs (110 to 114 atoms): 96 to 484 s each on 16 vCPUs (AMD EPYC, Intel Xeon).", "rev-vdW-DF2 single point on a slab in our DFT code, with a search for lower electronic states, 3 runs (110 to 114 atoms): 34 to 464 s each on 16 vCPUs (AMD EPYC, Intel Xeon).", "a search for a fragment's poses with the learned potential PET-MAD (94 atoms): 169 s on 16 vCPUs (AMD EPYC).", "a search for a fragment's poses among spectators with the learned potential PET-MAD (114 atoms): 545 s on 16 vCPUs (AMD EPYC).", "r²SCAN+rVV10 single point on a slab in our DFT code, with a search for lower electronic states, 2 runs (110 to 114 atoms): 182 to 334 s each on 16 vCPUs (AMD EPYC, Intel Xeon).", "optB88-vdW single point on a slab in our DFT code, with a search for lower electronic states, 2 runs (110 to 114 atoms): 83 to 119 s each on 16 vCPUs (AMD EPYC, Intel Xeon).", "RPBE single point on a slab in our DFT code, with a search for lower electronic states, 2 runs (110 to 114 atoms): 45 to 107 s each on 16 vCPUs (AMD EPYC, Intel Xeon).", "rev-vdW-DF2 force constants of an adsorbate by finite differences in our DFT code (114 atoms): 815 s on 16 vCPUs (Intel Xeon)."]}